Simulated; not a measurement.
{"formula": "Ba2MgSbAs", "space_group": "Cmc2_1", "property": "lattice thermal conductivity", "of": {"temperature_K": 600}, "method": {"name": "the phonons' Boltzmann equation with three-phonon, four-phonon and isotope scattering, and wave-like tunnelling between branches, on forces from r²SCAN+rVV10", "program": "The DFT code, phono3py 4.13 and FourPhonon 1.3, with our own scripts for the force constants", "known_error": "In our test of r²SCAN near 300 K on 7 crystals with such strongly damped phonons, it was typically a factor of 1.4 from the measured value, and mostly too low."}, "notes": ["The crystal is taken as perfectly ordered, and any mixing of its elements on one kind of site, as in a solid solution, would usually lower the conductivity, and greatly if their masses differ widely.", "The conductivity is a mean over directions, for the perfect lattice as it is at 0 K, whether or not that survives to this temperature.", "The force constants were fitted to the forces in 142 randomly displaced supercells, with Born charges found by perturbation theory with r²SCAN.", "The strongest bonds set the cubic forces' share, which says little of a loosely held atom.", "The carriers' medians are weighted by the heat that each mode carries, and that of the free path needn't be the product of the other two. These medians follow whichever modes still carry the heat, so more scattering can raise them.", "Branches are counted from the lowest at each wavevector.", "The phonons' mesh has 810 wavevectors, and a listed mode's share of the heat is that of all its equivalent wavevectors together. The modes nearest Γ also stand for the longer waves that the mesh misses, so their shares, and those of the lowest frequencies, depend on the mesh.", "Tunnelling between branches is in the conductivity, and is left out of the shares of the heat and of the medians.", "An element's sites are numbered in the order in which the structure lists them.", "Wavevectors q are in the reciprocal axes of the conventional cell. After ≡ comes the shortest equivalent one.", "The values leave out spin–orbit coupling.", "The remaining notes are on the crystal's structure and ground state.", "Without spin–orbit coupling, a narrow gap in r²SCAN+rVV10 of a compound of Sb, Te, Hg or Tl can be too wide as well as too narrow.", "With spin–orbit coupling a gap in r²SCAN+rVV10 is usually too narrow, so it needn't be nearer the real one than the gap without."], "caution": "Some of these results are doubtful; see the notes after them.", "values": {"conductivity_W_per_m_K": 0.71, "conductivity_by_axis_W_per_m_K": {"a": 0.89, "b": 0.49, "c": 0.75}, "isotopically_pure_conductivity_W_per_m_K": 0.71, "conductivity_in_100_nm_grains_W_per_m_K": 0.58, "conductivity_by_axis_within_one_100_nm_grain_W_per_m_K": {"a": 0.73, "b": 0.41, "c": 0.61}, "frequency_below_which_heat_is_carried_in_100_nm_grains_cm-1": {"50%": 34, "90%": 82}, "percent_of_heat_by_the_lowest_three_branches_in_100_nm_grains": 74, "lattice_thermal_diffusivity_mm2_per_s": 0.6, "isochoric_heat_capacity_MJ_per_m3_K": 1.18, "heat_carriers": {"median_free_path_nm": 13, "median_speed_km_per_s": 1.8, "median_lifetime_ps": 6.2, "percent_of_heat_capacity_that_carries_half_the_heat": 0.77}, "frequency_below_which_heat_is_carried_cm-1": {"50%": 28, "90%": 75}, "percent_of_heat_by_frequency_cm-1": {"0 to 20": 29, "20 to 40": 40, "40 to 60": 16, "60 to 80": 6, "80 to 100": 3, "100 to 120": 2, "over 120": 3}, "percent_of_heat_by_branch": {"1": 28, "2": 25, "3": 27, "4": 2, "5": 3, "6": 2, "7 to 30": 14}, "modes_that_carry_the_most_heat": [{"branch": 3, "at": "q = (0, 0, 1/9)", "equivalent_wavevectors": 2, "frequency_cm-1": 13, "speed_km_per_s": 2.7, "lifetime_ps": 73, "percent_of_heat": 4.3}, {"branch": 3, "at": "q = (1/15, 0, 0)", "equivalent_wavevectors": 2, "frequency_cm-1": 18, "speed_km_per_s": 3.8, "lifetime_ps": 33, "percent_of_heat": 3.9}, {"branch": 1, "at": "q = (1/15, 0, 1/9)", "equivalent_wavevectors": 4, "frequency_cm-1": 12, "speed_km_per_s": 1.7, "lifetime_ps": 81, "percent_of_heat": 3.3}, {"branch": 3, "at": "q = (1/15, 0, 1/9)", "equivalent_wavevectors": 4, "frequency_cm-1": 24, "speed_km_per_s": 3.6, "lifetime_ps": 15, "percent_of_heat": 2.7}, {"branch": 3, "at": "q = (0, 1/3, 1/9)", "equivalent_wavevectors": 4, "frequency_cm-1": 26, "speed_km_per_s": 3.3, "lifetime_ps": 12, "percent_of_heat": 2.2}, {"branch": 2, "at": "q = (1/15, 1/3, 1/9)", "equivalent_wavevectors": 8, "frequency_cm-1": 18, "speed_km_per_s": 2.0, "lifetime_ps": 17, "percent_of_heat": 1.9}, {"branch": 3, "at": "q = (1/15, 1/3, 1/9)", "equivalent_wavevectors": 8, "frequency_cm-1": 32, "speed_km_per_s": 3.3, "lifetime_ps": 5.9, "percent_of_heat": 1.9}, {"branch": 1, "at": "q = (0, 1/3, 0)", "equivalent_wavevectors": 2, "frequency_cm-1": 12, "speed_km_per_s": 2.0, "lifetime_ps": 39, "percent_of_heat": 1.7}], "heat_capacity_weighted_anharmonic_linewidth_percent_of_frequency": 6.1, "cubic_forces_at_classical_thermal_displacements_percent_of_harmonic": 26, "four_phonon_percent_of_heat_carrying_phonons_scattering": 14, "tunnelling_percent_of_conductivity": 16}, "structure": {"cell": {"a": 4.781, "b": 18.314, "c": 7.948}, "sites": [["Ba", "4a", 0, 0.0312, 0], ["Ba", "4a", 0, 0.1958, 0.2936], ["Mg", "4a", 0, 0.4087, 0.1375], ["Sb", "4a", 0, 0.1695, 0.723], ["As", "4a", 0, 0.4449, 0.7957]], "relaxed_in": "r²SCAN+rVV10", "starting_structure": "a calculated one from the Open Quantum Materials Database"}, "ground_state": {"method": "r²SCAN+rVV10", "program": "dft", "energy_above_hull_meV_per_atom": 30, "magnetic_order": "none"}, "notes_on_the_results": {"notes": ["The conductivity would be 14% higher without four-phonon scattering, and 1% lower in the relaxation-time approximation.", "Our own correction for the longest sound waves, which phono3py's mesh samples poorly, gives 11% of the conductivity.", "The grains' walls are taken to scatter every phonon. The conductivity in grains includes 0.11 W/(m K) of tunnelling, which was calculated again with the walls' scattering added to the modes' widths. The values by axis within one grain include tunnelling.", "Tunnelling isn't calculated again for the mean values without four-phonon scattering and with one isotope of each element, but is held at 0.11 W/(m K).", "By the fitted force constants, the lowest optical mode at Γ is 53 cm⁻¹, moving the atoms mostly along a, with 83% of its kinetic energy on Ba (83% on Ba2) and 16% on Sb; and the lowest mode of the waves that double the cell, at q = (1, 0, 1/2) ≡ (0, 1, 1/2), is 24 cm⁻¹, with 61% of its kinetic energy on Ba (45% on Ba2 and 16% on Ba1) and 30% on Sb. Under 40 cm⁻¹ the fit can be off by tens of cm⁻¹, and can hide a weak instability. A mode can be low because its atoms are heavy, so these shares needn't show which atom is held most loosely.", "At 600 K its phonons are strongly damped. Heat then also shifts their frequencies, which is left out, and can change the value by a third or more.", "A separate calculation of its harmonic spectrum, by frozen waves, found no imaginary mode at its own wavevectors."]}, "run_times": {"this_property": ["Drawing of randomly displaced supercells: 1 s on 4 vCPUs (AMD EPYC).", "r²SCAN+rVV10 single point, 146 runs: from 8 s (40 atoms, 4 k-points) to 29 s (50 atoms, 2×2×2 k-mesh) on 16 vCPUs (AMD EPYC), summing to 34 min.", "r²SCAN DFPT permittivity and Born charges with their ground state (10 atoms, 60 k-points, 270-point k-mesh for the density and further k-points of its own for the field's response): 88 s on 16 vCPUs (AMD EPYC).", "phono3py and FourPhonon, phonon Boltzmann transport with three-phonon scattering and randomly sampled four-phonon processes, after a fit of force constants to given forces (10 atoms, 810 three-phonon q-points): 3.8 min on 16 vCPUs (AMD EPYC).", "Together these used 11 vCPU-hours."]}}